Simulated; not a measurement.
{"formula": "AgSn4Se8", "space_group": "R-3m", "property": "relaxed structure and formation energy", "method": {"name": "r²SCAN+rVV10", "program": "dft", "known_error": "On compounds with a large volume per atom in our tests, it missed measured formation enthalpies by 0.06 eV per atom and volumes by 1.7% on average. Its competing phases and elements may have used any of our builds. Put on one zero, their energies agreed within 0.13 meV per atom in nine of ten, but about one magnetic run in fifty ended in another state."}, "notes": ["A learned potential took the relaxation's first steps, and DFT finished it. No distortion of lower symmetry was looked for, except any that an order of spins or orbitals brings, so the crystal may be unstable against one.", "The values with spin–orbit coupling rest on a further run, with no atom moved. All the others leave it out.", "The hull is built from a list of measured and predicted phases of these elements, in the same method. Most of those were relaxed by a learned potential and then loosely by DFT, which in a few left the potential's cell as it was.", "In our tests the cohesive energies of 22 transition metals missed by 0.4 eV per atom on average, and a compound carries its elements' errors in proportion.", "The states at the Fermi level are averaged over about 0.1 eV.", "A label such as Sn1 counts that element's sites, in the structure's order.", "The formation energy is relative to fcc Ag, grey Sn and trigonal Se.", "Our list of phases has no other structure of this formula, so none was compared."], "values": {"formation_energy_eV_per_atom": -0.414, "energy_above_hull_meV_per_atom": 2, "cohesive_energy_eV_per_atom": 3.39, "band_gap_eV": 0.0, "states_at_fermi_level_per_eV_per_atom": 0.15, "unenhanced_sommerfeld_coefficient_mJ_per_K2_per_mol_of_atoms": 0.36, "density_g_per_cm3": 5.98, "volume_Å3_per_atom": 25.95, "magnetic_order": "none", "formation_energy_with_spin_orbit_eV_per_atom": -0.409, "band_gap_with_spin_orbit_eV": 0.0, "states_at_fermi_level_with_spin_orbit_per_eV_per_atom": 0.16, "dimensions_of_bonding": 3, "is_polar": false, "nearest_neighbours_Å": {"Sn–Se": 2.73, "Ag–Se": 2.75}, "neighbours": {"Ag": "6 Se at 2.75 Å [AgSe₆ octahedron]", "Sn1": "6 Se at 2.77 Å [SnSe₆ octahedron]", "Sn2": "6 Se at 2.73 Å [SnSe₆ octahedron]", "Se1": "3 Sn at 2.73 Å", "Se2": "3 Sn (2 at 2.73 and 1 at 2.77 Å) and 1 Ag at 2.75 Å"}, "shortest_distances_of_other_pairs_Å": {"Sn–Sn": 3.87, "Ag–Sn": 3.94}, "lowest_mixture_of_other_formulas": [{"formula": "SnSe2", "space_group": "P-3m1", "share_of_atoms": 0.692, "formation_energy_eV_per_atom": -0.443, "structure_is_from": "the Materials Project"}, {"formula": "AgSnSe2", "space_group": "R-3m", "share_of_atoms": 0.308, "formation_energy_eV_per_atom": -0.357, "structure_is_from": "the Materials Project"}], "energy_above_that_mixture_meV_per_atom": 2}, "structure": {"cell": {"a": 7.74, "c": 19.505}, "sites": [["Ag", "3a", 0, 0, 0], ["Sn", "3b", 0, 0, 0.5], ["Sn", "9d", 0.5, 0, 0.5], ["Se", "6c", 0, 0, 0.2474], ["Se", "18h", 0.1642, 0.8358, 0.0848]], "relaxed_in": "r²SCAN+rVV10", "before_relaxation": {"source": "a calculated one from the Alexandria database", "space_group": "R-3m", "cell": {"a": 7.839, "c": 20.282}, "sites": [["Ag", "3a", 0, 0, 0], ["Sn", "3b", 0, 0, 0.5], ["Sn", "9d", 0.5, 0, 0.5], ["Se", "6c", 0, 0, 0.2447], ["Se", "18h", 0.1625, 0.8375, 0.0869]]}}, "notes_on_the_results": {"notes": ["Through its 6 Se, Ag shares edges with 6 Sn, and corners with 6 Sn. Through its 6 Se, Sn1 shares edges with 6 Sn, and corners with 6 Ag. Through its 6 Se, Sn2 shares edges with 2 Ag and 6 Sn.", "The relaxed crystal is itself among the listed phases, one from Alexandria.", "No lower state came from starting with parallel spins."]}, "run_times": {"relaxation_and_ground_state": ["The learned potential PET-MAD, first guess at the structure, which DFT may not use (13 atoms): 22 s on 4 vCPUs (Intel Xeon).", "r²SCAN+rVV10 single point, 5 runs (13 atoms): from 8 s (100 k-points, light settings) to 19 s (320 k-points) on 4 vCPUs (Intel Xeon 6975P-C), summing to 67 s.", "r²SCAN+rVV10 relaxation (13 atoms, 5×5×5 k-mesh, 6 steps): 25 s on 4 vCPUs (Intel Xeon 6975P-C).", "r²SCAN+rVV10 single point with band energies (13 atoms, 5×5×5 k-mesh, bands at 101 k-points): 42 s on 4 vCPUs (Intel Xeon 6975P-C).", "r²SCAN+rVV10 single point with density of states (13 atoms, 4×4×4 k-mesh, 8×8×8 k-mesh for the density of states): 16 s on 4 vCPUs (Intel Xeon 6975P-C).", "r²SCAN+rVV10+SOC single point with density of states (13 atoms, 4×4×4 k-mesh, 8×8×8 k-mesh for the density of states): 4 s on one H100 GPU.", "Together these used 11 vCPU-minutes and 4 s of an H100."]}}